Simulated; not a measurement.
{"formula": "K2Pt(CN)6", "space_group": "P-31m", "property": "large polarons", "method": {"name": "r²SCAN, by Fröhlich's model and Feynman's solution of it, from the band masses, the Born charges and the vibrations at Γ", "program": "dft", "known_error": "In our tests on six simple semiconductors and halides, the electrons' coupling lay within 20% of the value that follows from measurements in five (listed by Devreese, arXiv:cond-mat/0004497) and was half of it in CuCl (whose measured phonon we took from memory), and holes, edges of d or f bands and compounds of Pb, Bi or Po weren't tested."}, "notes": ["Spin–orbit coupling is left out. Where an edge is made of the levels of Pt, other than s levels, it can change that carrier's mass severalfold, and the other values change with the mass.", "Masses are in electron masses, at the polar phonons' energy from each band edge, and α is the Fröhlich coupling. The model leaves out short-range forces, which can trap a carrier whatever its α.", "The remaining notes are on the crystal's structure and ground state.", "The gap in r²SCAN is typically 20 to 30% too narrow, by our tests."], "values": {"electron_frohlich_coupling": 9.96, "electron_polaron_binding_meV": null, "electron_polaron_mass_m_e": null, "hole_frohlich_coupling": null, "hole_polaron_binding_meV": null, "hole_polaron_mass_m_e": null, "mean_longitudinal_polar_phonon_meV": 23}, "structure": {"cell": {"a": 7.427, "c": 6.701}, "sites": [["K", "2c", "1/3", "2/3", 0], ["Pt", "1b", 0, 0, 0.5], ["C", "6k", 0.2204, 0, 0.3256], ["N", "6k", 0.3457, 0, 0.2233]], "relaxed_in": "r²SCAN", "starting_structure": "a measured one from the Crystallography Open Database"}, "ground_state": {"method": "r²SCAN", "program": "dft", "energy_above_hull_meV_per_atom": 193, "magnetic_order": "none"}, "notes_on_the_results": {"notes": ["ε∞ is 2.22 and ε₀ is 3.31, and 1/ε∞ − 1/ε₀, as a mean over directions, is 0.150. The longitudinal polar modes that screen most lie between 13 and 52 meV. One mean stands for them only roughly.", "Electrons, at L: the conductivity mass is 5.8, and α uses ⟨√m⟩² = 7.1. Summed over the polar modes, α is 9.96, and with a mean phonon of 23 meV the length √(ħ/2mω) is 4.9 Å. The polaron is bound by 306 meV, and its mass is 1400. With the band's anisotropy, the coupling adds to the polaron's mass, to first order, as α = 14.16 would in a round band. By direction and band, the masses run from about 2.4 to 60 or more, so one mass stands for them only roughly. The polaron's binding and mass count as no value, since so strongly coupled a carrier may well trap itself and hop, which a large polaron's model doesn't describe.", "Holes, at L: the conductivity mass is 5.1, and α uses ⟨√m⟩² = 7.9. Summed over the polar modes, α is 10.53, and with a mean phonon of 23 meV the length √(ħ/2mω) is 4.6 Å. The polaron is bound by 334 meV, and its mass is 3400. With the band's anisotropy, the coupling adds to the polaron's mass, to first order, as α = 16.95 would in a round band. By direction and band, the masses run from about 2.3 to 200 or more, so one mass stands for them only roughly. The polaron's binding and mass are unsure, since so strongly coupled a carrier may well trap itself and hop, which a large polaron's model doesn't describe. Another valley at M, 0.05 eV further from the gap, is left out. None of these numbers for the holes counts as a value, since in some directions their band turns back short of the energy at which its mass is fitted, so that the fitted masses jump from one direction to the next.", "Each band within 0.12 eV of an edge is calculated out to 0.4 Å⁻¹ from it, and interpolated smoothly between the calculated directions. The conductivity mass is from the carriers' mean squared speed in those bands, by Boltzmann's weights. Their kT is set to two fifths of the phonons' energy, so that a parabolic band's current would be carried at that energy.", "For the coupling and the range of masses, a band is taken as a parabola in each direction, which understates α and the polaron's mass where it flattens further out. Where it doesn't reach the phonons' energy, the parabola is fitted where it comes nearest to that, and is rough. In the coupling, a split-off band counts by its Boltzmann factor at 300 K, or is left out if it's over 0.04 eV away and flat in some direction. A polaron's mass is the conductivity mass times the factor that Feynman's whole solution gives for the ellipsoid that best fits its band."]}, "run_times": {"this_property": ["r²SCAN DFPT Γ-point phonons, permittivity and Born charges with their ground state (15 atoms, 36 k-points, further k-points of its own for the field's response): 38 s on 16 vCPUs (Intel Xeon).", "r²SCAN single point with band energies (15 atoms, 36 k-points, bands at 98 k-points): 10 s on 16 vCPUs (Intel Xeon).", "r²SCAN single point with band energies, 3 runs (15 atoms, 36 k-points, bands at 5 k-points): 9 to 14 s each on 4 vCPUs (Intel Xeon), summing to 32 s.", "Together these used 15 vCPU-minutes."]}}